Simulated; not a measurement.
{"formula": "Y3Mg3CuAg2", "space_group": "P-62m", "property": "Bader charges", "method": {"name": "r²SCAN, with Bader's analysis of the density", "program": "our DFT code", "known_error": "In our tests on over 100 crystals, our DFT code's and VASP's mean charges of an element differed by 0.01 e in the median, and by about 0.3 e at most, in perchlorates, where our DFT code's match a calculation with all the electrons."}, "notes": ["A Bader charge is not an oxidation state: in a salt it's usually smaller, and in an alloy it also counts how the atoms share the space.", "Our own script averages the atoms' charges, and gives any maximum of the density on a bond between two like atoms of a non-metal or metalloid to those atoms.", "Electrons between the atoms, as in an electride, count as an atom's unless the density has a maximum there."], "structure": {"cell": {"a": 7.58, "c": 4.12}, "sites": [["Y", "3f", 0.407, 0, 0], ["Mg", "3g", 0.7628, 0, 0.5], ["Cu", "1a", 0, 0, 0], ["Ag", "2d", "1/3", "2/3", 0.5]], "relaxed_in": "r²SCAN", "starting_structure": "a calculated one from the Open Quantum Materials Database"}, "values": {"mean_charges_e": {"Y": 1.54, "Mg": 1.22, "Cu": -3.13, "Ag": -2.57}, "mean_basin_volumes_Å3": {"Y": 18.5, "Mg": 9.6, "Cu": 41.1, "Ag": 39.8}}, "ground_state": {"method": "r²SCAN", "program": "our DFT code", "energy_above_hull_meV_per_atom": 0, "magnetic_order": "none"}, "run_times": {"this_property": ["Our DFT code, r²SCAN single point with Bader charges (9 atoms, 588 k-points): 40 s on 4 vCPUs (AMD EPYC)."]}}